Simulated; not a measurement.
{"formula": "Ba2RhZn", "space_group": "R3m", "property": "electric field gradients and quadrupole couplings", "method": {"name": "r²SCAN+rVV10", "program": "dft", "known_error": "These runs use the DFT code's usual PAW data, as the ground state did."}, "notes": ["The gradients are for atoms at rest. Vzz is the tensor's principal value of largest size. A coupling is the size of eQVzz/h, for the isotope's tabulated quadrupole moment Q (Stone, IAEA, INDC(NDS)-0833, 2021). A site's number counts its element's sites in the structure's order.", "The gradients are those of the magnetic state, whose order, uneven filling of the orbitals or slight distortion can give a site a gradient or an asymmetry that the structure's symmetry forbids. Where it makes a site's atoms differ, the largest is given. An NQR line leaves out the hyperfine field of that order, which would split it."], "caution": "Some of these results are doubtful; see the notes after them.", "values": {"sites": {"Ba1": {"Vzz_1e21_V_per_m2": -3.79, "asymmetry": 0.0, "isotope": "137Ba", "quadrupole_coupling_size_MHz": 21.6, "highest_NQR_line_MHz": 10.8}, "Ba2": {"Vzz_1e21_V_per_m2": -2.92, "asymmetry": 0.0, "isotope": "137Ba", "quadrupole_coupling_size_MHz": 16.6, "highest_NQR_line_MHz": 8.32}, "Rh": {"Vzz_1e21_V_per_m2": 6.75, "asymmetry": 0.0}, "Zn": {"Vzz_1e21_V_per_m2": 8.41, "asymmetry": 0.0, "Vzz_axis": "along c", "isotope": "67Zn", "quadrupole_coupling_size_MHz": 24.8, "highest_NQR_line_MHz": 7.44}}}, "structure": {"cell": {"a": 4.426, "c": 25.045}, "sites": [["Ba", "3a", 0, 0, 0], ["Ba", "3a", 0, 0, 0.1677], ["Rh", "3a", 0, 0, 0.4167], ["Zn", "3a", 0, 0, 0.7506]], "relaxed_in": "r²SCAN+rVV10", "starting_structure": "a calculated one from the Alexandria database"}, "ground_state": {"method": "r²SCAN+rVV10", "program": "dft", "energy_above_hull_meV_per_atom": null, "magnetic_order": "ferromagnetic", "kind_of_order_is_decided_in_this_method": false}, "notes_on_the_results": {"notes": ["At Ba1, Ba2 and Rh, a coarser mesh of k-points may change the gradient by up to a quarter, or by 0.04 × 10²¹ V/m² where it is small.", "The remaining notes are on the crystal's structure and ground state.", "The magnetic order is undecided, since no order with opposed spins was tried. DFT often gives a metal weak moments that the real one lacks, so this one's may not be real.", "We don't give the energy above the hull, which is in doubt."]}, "run_times": {"this_property": ["r²SCAN+rVV10 single point with electric field gradients (4 atoms, 8,000 k-points, spin-polarised): 1.8 min on 16 vCPUs (Intel Xeon).", "r²SCAN+rVV10 single point with electric field gradients on a coarser k-mesh as a check (4 atoms, 3,200 k-points, spin-polarised): 8.7 min on 4 vCPUs (Intel Xeon).", "Together these used 63 vCPU-minutes."]}}